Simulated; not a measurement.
{"formula": "Ca2ZnN2", "space_group": "I4/mmm", "property": "Raman spectrum", "method": {"name": "harmonic modes at Γ, from force constants, Born charges and Raman tensors by perturbation theory in r²SCAN, with Placzek's formula for a powder's areas at 532 nm and 300 K, off resonance", "program": "The DFT code, with our own scripts for the modes, their symmetries and their areas", "known_error": "In our tests on 40 insulators, half of 110 measured Raman lines were met within 1.4%, and nine in ten within 7%; the line of largest area was the one that is measured strongest in 8 of 10 crystals (whose spectra we took from memory), and no efficiency was set against a measured one."}, "notes": ["Strongest means of largest area. Widths aren't calculated, and a narrow line may stand taller.", "Only a few kinds of bond are examined in naming a mode's motion, so it may also stretch others."], "caution": "Some of these results are doubtful; see the notes after them.", "structure": {"cell": {"a": 3.571, "c": 12.503}, "sites": [["Ca", "4e", 0, 0, 0.3369], ["Zn", "2a", 0, 0, 0], ["N", "4e", 0, 0, 0.1456]], "relaxed_in": "r²SCAN", "starting_structure": "a measured one from the Crystallography Open Database"}, "values": {"lines_allowed_by_symmetry": 4, "strongest_line_cm-1": 690, "strongest_line_percent_of_area": 73, "strongest_line_efficiency_1e-9_per_cm_per_sr": 1500, "total_efficiency_1e-9_per_cm_per_sr": 2000, "lines": [{"frequency_cm-1": 171, "symmetry": "Eg", "area_percent_of_strongest": "<1", "kinetic_energy_and_motion": "Ca 71%, N 29%"}, {"frequency_cm-1": 258, "symmetry": "Eg", "area_percent_of_strongest": 1, "kinetic_energy_and_motion": "N 71%, Ca 29%; turns ZnN₂ groups"}, {"frequency_cm-1": 261, "symmetry": "A1g", "area_percent_of_strongest": 35, "kinetic_energy_and_motion": "Ca 100%"}, {"frequency_cm-1": 690, "symmetry": "A1g", "area_percent_of_strongest": 100, "kinetic_energy_and_motion": "N 100%; stretches Zn–N symmetrically"}], "optical_modes_by_where_symmetry_allows_them": {"Raman": "2A1g + 2Eg", "infrared": "2A2u + 2Eu"}, "mean_electronic_permittivity": 5.73}, "ground_state": {"method": "r²SCAN", "program": "dft", "energy_above_hull_meV_per_atom": 0, "magnetic_order": "none"}, "notes_on_the_results": {"notes": ["In the vibration at 690 cm⁻¹, with the largest move of an atom taken as 0.1 Å, the first-order changes of length include +0.10 Å for Zn–N (1.82 Å long) and −0.10 to −0.01 Å for Ca–N (2.39 to 2.53 Å long, and changing most at 2.39).", "With a least direct gap of only 1.36 eV in r²SCAN, the Raman strengths are rough, and in our test a gap of 1.2 eV gave ZnO the wrong strongest line. They grow fast as a gap narrows, so any error in the gap shows in them, and a laser of 2.33 eV that is near the real gap, or above it, gives other strengths, by resonance.", "A separate calculation of its harmonic spectrum, by frozen waves, found no imaginary mode at its own wavevectors.", "The remaining notes are on the crystal's structure and ground state.", "At its size, the gap in r²SCAN is typically 20 to 40% too narrow, by our tests, and can be under half the real one."]}, "run_times": {"this_property": ["r²SCAN DFPT Γ-point phonons, permittivity and Born charges with their ground state (5 atoms, 288 k-points, further k-points of its own for the field's response): 30 s on 4 vCPUs (Intel Xeon 6975P-C).", "r²SCAN DFPT Raman tensors and χ⁽²⁾ with their ground state (5 atoms, 7×7×7 k-mesh, 10×10×10 k-mesh for the density and further k-points of its own for the field's response): 27 s on 16 vCPUs (AMD EPYC).", "Together these used 9.2 vCPU-minutes."]}}